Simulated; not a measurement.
{"formula": "AlO(OH)", "space_group": "Pnma", "property": "pair of antisites", "of": {"defect": "H and O on each other's sites", "ends_as": "another defect, in which an exchanged atom lies far from the site that it was given", "charge": 0}, "method": {"name": "r²SCAN supercell, relaxed in a fixed cell", "program": "dft", "known_error": "It wasn't checked against measurement; in our tests larger cells changed it by up to 0.52 eV, and may change it by more where the two atoms aren't neighbours or leave their sites."}, "notes": ["Two nearby atoms of unlike elements, from among H and O, were exchanged in a supercell of 128 atoms that repeats every 10.5 Å, and all atoms were relaxed in the fixed cell.", "Only the neutral defect was calculated, though in a crystal with a gap a charged one may cost less.", "An element's sites are numbered in the order in which the structure lists them.", "The remaining notes are on the crystal's structure and ground state.", "The gap in r²SCAN is typically 20 to 30% too narrow, by our tests."], "structure": {"cell": {"a": 9.417, "b": 2.843, "c": 4.398}, "sites": [["Al", "4c", 0.1443, 0.25, 0.0466], ["O", "4c", 0.3014, 0.25, 0.7901], ["O", "4c", 0.4462, 0.25, 0.3035], ["H", "4c", 0.4114, 0.25, 0.0899]], "relaxed_in": "r²SCAN", "starting_structure": "a measured one from the Crystallography Open Database"}, "values": {"energy_to_exchange_two_nearby_atoms_eV": 7.47}, "ground_state": {"method": "r²SCAN", "program": "dft", "energy_above_hull_meV_per_atom": 0, "magnetic_order": "none"}, "notes_on_the_results": {"notes": ["The cheapest pair that stays exchanged is H–O2 (2.61 Å), whose exchange takes 7.47 eV.", "The exchanged O ends 1.0 Å from the site that it was given, so the energy is that of what the swap turns into, and not of a plain pair of antisites. The distances that shorten by 0.4 Å or more, to under 3.6 Å, are 1 H–O from 2.33 to 1.02 Å, 1 Al–H from 2.83 to 2.26 Å, 1 Al–O from 3.56 to 2.93 Å, 1 Al–O from 3.93 to 3.37 Å, 1 O–O from 3.10 to 2.43 Å, 2 H–O from 2.61 to 1.90 Å and 6 more, which may include new bonds. In all, 1 O and 1 H move by 0.7 to 1.0 Å.", "The crystal's gap in r²SCAN is 6.58 eV, and the swap leaves 2.0 electrons in it, about 0.5 eV above the valence band, and 2.0 empty states in it, about 5.5 eV above the valence band.", "A learned potential (PET-OMat) finds that H–O2 (2.61 Å) goes back, so DFT started that pair from the undistorted crystal. Also relaxed: H–O1 (2.61 Å), 1.69 eV higher. H–O2 (0.99 Å) and H–O1 (1.68 Å) don't count, since on relaxing one of the two atoms goes back to its own site. But the exchange of H–O1 (1.68 Å) then leaves another defect, with an atom of H 1.8 Å from the nearest H site. That takes only about 1.7 eV, on the relaxation's k-points and with no further check, so the crystal may disorder more easily than its swap suggests. The relaxation kept any symmetry that the pair has, which may be all that stops its atoms from going back."]}, "run_times": {"this_property": ["The learned potential PET-OMat, relaxations of a supercell with an antisite pair, 2 runs (128 atoms, 2 defect positions): 71 s to 2.8 min each on 16 vCPUs (AMD EPYC).", "r²SCAN relaxation in a fixed cell, 5 runs (128 atoms, 9 k-points): from 29 s (6 steps) to 68 s (20 steps) on 16 vCPUs (AMD EPYC), summing to 3.9 min.", "r²SCAN single point, 9 runs (128 atoms): from 28 s (9 k-points, spin-polarised) to 46 s (3×3×3 k-mesh) on 16 vCPUs (AMD EPYC), summing to 5.3 min.", "r²SCAN single point, 2 runs (16 atoms): 7 s (72 k-points) and 9 s (216 k-points) on 4 vCPUs (AMD EPYC).", "Together these used 3.5 vCPU-hours.", "Its runs, timed or not, include those on the perfect crystal."]}}